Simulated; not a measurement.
{"formula": "Ca5AgAu4", "space_group": "P4/mmm", "property": "Bader charges", "method": {"name": "r²SCAN, with Bader's analysis of the density", "program": "our DFT code", "known_error": "In our tests on over 100 crystals, our DFT code's and VASP's mean charges of an element differed by 0.01 e in the median, and by about 0.3 e at most, in perchlorates, where our DFT code's match a calculation with all the electrons."}, "notes": ["Sites are numbered by element in the order of the structure's list, and are given only where an element's atoms differ by 0.05 e or more.", "A Bader charge is not an oxidation state: in a salt it's usually smaller, and in an alloy it also counts how the atoms share the space.", "Our own script averages the atoms' charges, and gives any maximum of the density on a bond between two like atoms of a non-metal or metalloid to those atoms.", "Electrons between the atoms, as in an electride, count as an atom's unless the density has a maximum there.", "The values leave out spin–orbit coupling."], "values": {"mean_charges_e": {"Ca": 1.38, "Ag": -1.18, "Au": -1.43}, "charges_of_unlike_sites_e": {"Au1": -1.39, "Au2": -1.46}, "mean_basin_volumes_Å3": {"Ca": 14.0, "Ag": 33.4, "Au": 33.6}}, "structure": {"cell": {"a": 3.623, "c": 18.111}, "sites": [["Ca", "1a", 0, 0, 0], ["Ca", "2g", 0, 0, 0.1982], ["Ca", "2g", 0, 0, 0.3945], ["Ag", "1d", 0.5, 0.5, 0.5], ["Au", "2h", 0.5, 0.5, 0.0992], ["Au", "2h", 0.5, 0.5, 0.2986]], "relaxed_in": "r²SCAN", "starting_structure": "a calculated one from the Alexandria database"}, "ground_state": {"method": "r²SCAN", "program": "our DFT code", "energy_above_hull_meV_per_atom": 36, "magnetic_order": "none"}, "run_times": {"this_property": ["Our DFT code, r²SCAN single point with Bader charges (10 atoms, 392 k-points): 30 s on 4 vCPUs (AMD EPYC)."]}}